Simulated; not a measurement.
{"property": "binding energies and charge levels of a defect pair", "host": "hafnon, HfSiO₄", "formula": "HfSiO4", "space_group": "I4_1/amd", "defect": "N on a site of O next to Y on a site of Hf", "symbol": "N_O–Y_Hf", "method": "The defects' values and the gaps are calculated by DFT, and not measured. The main ones are the hybrid HSE06's, with PBE0's and r²SCAN's beside them where those were obtained. The program is the DFT code, a plane-wave PAW code, at 420 eV, with one mean-value k-point in each supercell. In every functional the cell is held at r²SCAN's lattice, and the host's sites and the distances between them are r²SCAN's. At each charge r²SCAN relaxed many starts in the small cell (sites, bonds made or broken, spins and random moves), and the best of those in the main cell. HSE06 then relaxed the best few at the charges that might be stable, with further starts where a carrier might settle on one atom. PBE0, whose gap is wider, relaxed HSE06's lowest states again. Charged cells have Kumagai and Oba's correction (Phys. Rev. B 89, 195205), by our own code, with the static permittivity. Band edges are the perfect crystal's in the same functional, a hybrid's from a coarse mesh plus r²SCAN's change to a fine one, and they aren't shifted to the measured gap. As a check of the size, r²SCAN's lowest structures were relaxed again in the large cell. There is no spin–orbit coupling, dispersion term or vibrational energy. Each run's spin is collinear and fixed. Open shells with no net spin were tried only on dangling bonds in a covalent crystal, or where some moments had turned over by themselves. Holes on separate anions were mostly tried only with parallel spins, so their net spin is undecided.", "known_error": "Against 60 measured levels of pairs, most of them in Si and none a deep one in an oxide, this method's HSE06 missed by 0.09 eV on average and by at most 0.42, so close levels or spins may be in the wrong order, and 14 of the 60 came out metastable or at or beyond a band's edge. Against 18 measured binding energies HSE06 missed by 0.21 eV on average and by at most 0.74, nearly always binding too strongly. Other functionals' values weren't checked against measurements. Levels in wide-gap oxides and nitrides are probably less sure, since they move with the share of exact exchange. The large cell moved about 95% of r²SCAN's levels and bindings by 0.09 eV or less, though it tends to move a layered host's further. Searching 61 defects again, with three times the random moves, found a lower state in HSE06 for 5 of them, by 0.2 to 0.5 eV, and at 7 of 183 stable charges.", "definitions": "The two parts are nearest neighbours of their kinds of site, and an interstitial lies beside its partner or on an atom beside it. A binding energy is the separate parts' energy less the pair's, so it's positive where they attract. At a fixed charge the parts share it in the cheapest way that their counted states allow, which may leave a hole (h⁺) or an electron (e⁻) to the crystal. At a given Fermi level each has its own stable charge, and electrons come and go at that level. A neutral defect is the lowest of its neutral state and its charged ones with their carriers given to the crystal, at the band's edge or self-trapped. Each charge has the lowest sites, shape and spin that were found for it, so a level may join states on unlike sites. Levels are thermodynamic. Stable charges, structures and unlabelled values are HSE06's. A level at or just beyond an edge is of a localised state, and may lie inside the real gap, above all where HSE06's is too narrow. Another functional's values are for the same charges, from its own valence band, and may lie outside its own gap. They're left out where no such state was obtained in it, or its lowest isn't counted. A state isn't counted if a carrier has over 30% of its weight spread on the far half of the atoms, so shallow, hydrogen-like levels are missing, and such a donor or acceptor shows as charged across the gap. Nor is one in which the host breaks down at an extreme charge, by joining its anions with more holes than the parts bring or by further atoms leaving their sites, though most that have a milder charge's shape do count, as do most pairs with v_O at +2. Such states weren't searched in full. A state's energy is its cell's less the perfect cell's, with its electrons exchanged at the valence band's top and no reservoir for its atoms. Its nearest atoms are in Å from its middle. An atom's moment is the spin in its share of the cell, which can be a neighbour's dangling bond's. A small v is a vacancy.", "notes_with_values_in_HSE06_unless_they_name_another_method": ["Some of these results are doubtful; see the notes after them."], "band_gap_eV": {"HSE06": 7.24, "PBE0": 8.02, "r2SCAN": 6.0}, "binding_energies": {"at_fixed_charge": [{"reaction": "N_O(+5) + Y_Hf(-1) → N_O–Y_Hf(+4)", "binding_eV": {"HSE06": 1.72, "PBE0": 1.72}}, {"reaction": "N_O(+2) + Y_Hf(-1) → N_O–Y_Hf(+1)", "binding_eV": {"HSE06": 0.83, "PBE0": 0.83, "r2SCAN": 0.79, "r2SCAN_in_the_large_cell": 0.81}}, {"reaction": "N_O(+1) + Y_Hf(-1) → N_O–Y_Hf(0)", "binding_eV": {"HSE06": 0.43, "PBE0": 0.45, "r2SCAN": 0.49, "r2SCAN_in_the_large_cell": 0.49}}, {"reaction": "N_O(0) + Y_Hf(-1) → N_O–Y_Hf(-1)", "binding_eV": {"HSE06": -0.18, "PBE0": -0.18, "r2SCAN": -0.18, "r2SCAN_in_the_large_cell": -0.18}}, {"reaction": "N_O(-1) + Y_Hf(-1) → N_O–Y_Hf(-2)", "binding_eV": {"HSE06": -0.7, "PBE0": -0.7, "r2SCAN": -0.68, "r2SCAN_in_the_large_cell": -0.68}}], "by_fermi_level_in_HSE06": [{"fermi_level": "the valence band's top", "reaction": "N_O(+5) + Y_Hf(0) + e⁻ → N_O–Y_Hf(+4)", "binding_eV": {"HSE06": 1.41}}, {"fermi_level": "mid-gap", "reaction": "N_O(-1) + Y_Hf(-1) → N_O–Y_Hf(-2)", "binding_eV": {"HSE06": -0.7}}, {"fermi_level": "the conduction band's bottom", "reaction": "N_O(-1) + Y_Hf(-1) → N_O–Y_Hf(-2)", "binding_eV": {"HSE06": -0.7}}], "between_neutral_defects_in_HSE06": {"binding_eV": {"HSE06": 1.51}, "with_their_carriers_in_the_crystal": []}, "further_apart_in_r2SCAN": {"charge": -2, "about": "Some pairings beyond nearest neighbours, on the nearest pair's kinds of site, each relaxed once at its spin, with no search. A negative energy means that it's bound more strongly.", "pairings": [{"sites_apart_Å": 4.04, "energy_above_the_nearest_pair_eV": {"r2SCAN": -0.45}}, {"sites_apart_Å": 4.24, "energy_above_the_nearest_pair_eV": {"r2SCAN": -0.39}}, {"sites_apart_Å": 4.35, "energy_above_the_nearest_pair_eV": {"r2SCAN": -0.45}}, {"sites_apart_Å": 4.53, "energy_above_the_nearest_pair_eV": {"r2SCAN": -0.31}}, {"sites_apart_Å": 4.89, "energy_above_the_nearest_pair_eV": {"r2SCAN": -0.4}}]}}, "stable_charges_in_HSE06": [4, 1, 0, -1, -2], "charge_transition_levels": [{"transition": "(+4/+1)", "above_valence_band_eV": {"HSE06": 1.24, "PBE0": 1.62, "r2SCAN": 0.32, "r2SCAN_in_the_large_cell": 0.3}, "below_conduction_band_in_HSE06_eV": 6.0}, {"transition": "(+1/0)", "above_valence_band_eV": {"HSE06": 1.52, "PBE0": 1.9, "r2SCAN": 0.45, "r2SCAN_in_the_large_cell": 0.46}, "below_conduction_band_in_HSE06_eV": 5.72}, {"transition": "(0/-1)", "above_valence_band_eV": {"HSE06": 2.0, "PBE0": 2.39, "r2SCAN": 1.23, "r2SCAN_in_the_large_cell": 1.23}, "below_conduction_band_in_HSE06_eV": 5.24}, {"transition": "(-1/-2)", "above_valence_band_eV": {"HSE06": 3.12, "PBE0": 3.53, "r2SCAN": 2.3, "r2SCAN_in_the_large_cell": 2.3}, "below_conduction_band_in_HSE06_eV": 4.12}], "levels_of_metastable_charges_between": [{"transition": "(+4/+3)", "above_valence_band_eV": {"HSE06": 1.38, "r2SCAN": 0.46}, "below_conduction_band_in_HSE06_eV": 5.86}, {"transition": "(+3/+2)", "above_valence_band_eV": {"HSE06": 1.45, "r2SCAN": 0.55}, "below_conduction_band_in_HSE06_eV": 5.8}, {"transition": "(+2/+1)", "above_valence_band_eV": {"HSE06": 0.89, "r2SCAN": -0.05}, "below_conduction_band_in_HSE06_eV": 6.35}], "parts_alone": {"N_O": {"stable_charges_in_HSE06": [5, 2, 1, 0, -1], "charge_transition_levels": [{"transition": "(+5/+2)", "above_valence_band_eV": {"HSE06": 0.94, "PBE0": 1.32}, "below_conduction_band_in_HSE06_eV": 6.3}, {"transition": "(+2/+1)", "above_valence_band_eV": {"HSE06": 1.12, "PBE0": 1.51, "r2SCAN": 0.16, "r2SCAN_in_the_large_cell": 0.14}, "below_conduction_band_in_HSE06_eV": 6.12}, {"transition": "(+1/0)", "above_valence_band_eV": {"HSE06": 1.39, "PBE0": 1.77, "r2SCAN": 0.56, "r2SCAN_in_the_large_cell": 0.55}, "below_conduction_band_in_HSE06_eV": 5.85}, {"transition": "(0/-1)", "above_valence_band_eV": {"HSE06": 2.6, "PBE0": 3.0, "r2SCAN": 1.8, "r2SCAN_in_the_large_cell": 1.8}, "below_conduction_band_in_HSE06_eV": 4.64}], "levels_of_metastable_charges_between": [{"transition": "(+5/+4)", "above_valence_band_eV": {"HSE06": 0.95, "PBE0": 1.32}, "below_conduction_band_in_HSE06_eV": 6.29}, {"transition": "(+4/+3)", "above_valence_band_eV": {"HSE06": 1.27, "PBE0": 1.65, "r2SCAN": 0.28, "r2SCAN_in_the_large_cell": 0.29}, "below_conduction_band_in_HSE06_eV": 5.97}, {"transition": "(+3/+2)", "above_valence_band_eV": {"HSE06": 0.61, "PBE0": 1.0, "r2SCAN": -0.26, "r2SCAN_in_the_large_cell": -0.26}, "below_conduction_band_in_HSE06_eV": 6.63}]}, "Y_Hf": {"stable_charges_in_HSE06": [0, -1], "charge_transition_levels": [{"transition": "(0/-1)", "above_valence_band_eV": {"HSE06": 0.31, "PBE0": 0.68}, "below_conduction_band_in_HSE06_eV": 6.93}]}}, "states": [{"method": "HSE06", "charge": 4, "stable_for_fermi_levels_eV": [0.0, 1.24], "net_spin_μB": 0, "structure": "One N lies between the sites, with 2 O at 1.19 to 1.33 Å and 1 Y at 2.94 Å. One Y lies on an 8-fold site of Hf, with 7 O at 2.10 to 2.43 Å and 1 N at 2.94 Å. A 3-fold site of O is empty, 1.89 Å from the N and 2.38 Å from the Y. Those two atoms are 2.94 Å apart. Of the host's other atoms, these have drawn together: Si–O from 3.30 to 1.68 Å and Si–O from 3.30 to 1.73 Å. Of the host's other atoms, these have drawn apart: Si–O from 1.62 to 2.52 Å, O–Hf from 2.26 to 3.26 Å and O–Hf from 2.26 to 3.10 Å.", "energy_eV": {"HSE06": 12053.585}, "of_which_Kumagai_Oba_correction_eV": 1.806, "nearest_atoms": ["N -0.34 -1.31 -0.51", "Y 0.83 0.75 1.24", "O 0.47 -1.39 0.37", "O -0.48 -2.48 -1.12", "O 0.67 2.79 0.77", "O 2.94 0.54 1.57", "O 0.69 1.83 3.19", "O -1.44 0.51 1.39", "Hf -2.79 0.55 -0.33", "O 0.70 -0.70 3.08", "O -2.66 -1.55 0.08", "O 2.03 0.59 -0.87", "Si 1.50 0.61 -2.36", "Si 0.90 -3.59 -0.79", "O 0.63 -0.65 -2.90", "O 0.58 1.82 -2.87", "O -2.52 1.72 -2.18", "O -2.56 -0.67 -2.19", "O 1.97 -2.63 -1.43", "Si 0.69 0.53 4.16", "O 0.55 -4.50 -2.15", "O 2.57 0.60 -3.72"]}, {"method": "HSE06", "charge": 3, "stable_for_fermi_levels_eV": null, "net_spin_μB": 1, "structure": "One N lies between the sites, with 2 O at 1.27 to 1.46 Å and 1 Y at 2.49 Å. One Y lies on an 8-fold site of Hf, with 7 O at 2.13 to 2.45 Å and 1 N at 2.49 Å. A 3-fold site of O is empty, 1.38 Å from the N and 2.19 Å from the Y. Those two atoms are 2.49 Å apart. Of the host's other atoms, these have drawn together: Si–O from 3.30 to 1.70 Å and Si–O from 3.30 to 1.74 Å. Of the host's other atoms, these have drawn apart: O–Hf from 2.26 to 3.31 Å, Si–O from 1.62 to 2.72 Å and O–Hf from 2.26 to 3.08 Å. Its largest moments, in μB, are 0.65 on N and 0.23 on O.", "energy_eV": {"HSE06": 12054.966}, "of_which_Kumagai_Oba_correction_eV": 0.914}, {"method": "HSE06", "charge": 2, "stable_for_fermi_levels_eV": null, "net_spin_μB": 0, "structure": "One Y lies 0.34 Å from an 8-fold site of Hf, with 7 O at 2.06 to 2.36 Å and 1 N at 2.37 Å. One N lies 0.38 Å from a 3-fold site of O, with 1 O at 1.21 Å, 1 Si at 1.83 Å and 1 Y at 2.37 Å. A 3-fold site of O is empty, 2.50 Å from the Y and 2.78 Å from the N. Those two atoms are 2.37 Å apart. Of the host's other atoms, these have drawn together: Si–O from 3.30 to 1.74 Å. Of the host's other atoms, these have drawn apart: O–Hf from 2.26 to 3.11 Å and Si–O from 1.62 to 2.61 Å.", "energy_eV": {"HSE06": 12056.411}, "of_which_Kumagai_Oba_correction_eV": 0.357}, {"method": "HSE06", "charge": 1, "stable_for_fermi_levels_eV": [1.24, 1.52], "net_spin_μB": 1, "structure": "One O lies between the sites, with 1 N at 1.38 Å, 1 Si at 1.74 Å and 1 Y at 2.33 Å. One N lies 0.67 Å from a 3-fold site of O, with 1 O at 1.38 Å, 1 Si at 1.82 Å, 1 Hf at 2.38 Å and 1 Y at 2.56 Å. One Y lies on an 8-fold site of Hf, with 7 O at 2.12 to 2.40 Å and 1 N at 2.56 Å. A 3-fold site of O is empty, 1.05 Å from the O, 2.38 Å from the N and 2.30 Å from the Y. Its largest moments, in μB, are 0.73 on N and 0.13 on O.", "energy_eV": {"HSE06": 12057.297}, "of_which_Kumagai_Oba_correction_eV": 0.079, "nearest_atoms": ["O 0.60 0.20 -0.31", "N -0.40 0.73 -1.10", "Y -1.22 -0.52 0.98", "Si 2.18 -0.30 -0.82", "Si -0.96 -0.59 -2.23", "O 3.07 -0.38 0.50", "O -3.27 -0.36 0.46", "O -1.03 -2.64 1.27", "O -2.33 -0.44 2.91", "O -1.08 1.74 1.21", "O 0.20 -0.42 2.80", "Hf -1.04 2.97 -0.60", "O -1.10 -1.70 -1.10", "Hf 2.28 -0.40 2.51", "O 2.42 0.85 -1.88", "O 0.21 -0.55 -3.32", "O 0.17 2.88 -2.55", "O 2.16 -1.59 -1.75", "O 1.04 2.93 -0.23", "O 2.15 -2.45 1.94", "O 2.17 1.66 1.95", "Si -1.03 -0.42 3.88", "O -2.23 -0.34 -3.16"], "next_state_found": {"method": "HSE06", "higher_by_eV": {"HSE06": 0.16}, "net_spin_μB": 1, "structure": "One N lies 0.92 Å from a 3-fold site of O, with 1 O at 1.39 Å, 1 Si at 1.79 Å and 1 Y at 2.28 Å. One Y lies on an 8-fold site of Hf, with 7 O at 2.12 to 2.49 Å and 1 N at 2.28 Å. Those two atoms are 2.28 Å apart. Its largest moments, in μB, are 0.80 on N."}}, {"method": "HSE06", "charge": 0, "stable_for_fermi_levels_eV": [1.52, 2.0], "net_spin_μB": 2, "structure": "One N lies 0.31 Å from a 3-fold site of O, with 1 Si at 1.77 Å, 1 Hf at 2.23 Å and 1 Y at 2.68 Å. One Y lies on an 8-fold site of Hf, with 7 O at 2.19 to 2.38 Å and 1 N at 2.68 Å. Those two atoms are 2.68 Å apart. Its largest moments, in μB, are 1.68 on N.", "energy_eV": {"HSE06": 12058.814}, "of_which_Kumagai_Oba_correction_eV": 0, "nearest_atoms": ["N 0.00 0.70 -1.14", "Y 0.00 -0.70 1.14", "Si 0.00 -0.82 -2.06", "O 0.01 -2.86 1.45", "O 2.15 -0.61 0.63", "O -2.15 -0.61 0.64", "Hf 0.00 2.80 -0.39", "O 0.00 1.54 1.40", "O -1.26 -0.65 3.07", "O 1.25 -0.65 3.07", "O 0.00 -1.90 -0.91", "O -1.21 2.65 -2.34", "O 1.21 2.65 -2.34", "O 1.23 -0.72 -3.07", "O -1.23 -0.72 -3.07", "Si 0.00 -0.65 4.08"], "next_state_found": {"method": "HSE06", "higher_by_eV": {"HSE06": 0.2}, "net_spin_μB": 0, "structure": "One N lies 0.56 Å from a 3-fold site of O, with 1 O at 1.51 Å, 1 Si at 1.74 Å, 1 Hf at 2.26 Å and 1 Y at 2.39 Å. One Y lies on an 8-fold site of Hf, with 7 O at 2.14 to 2.44 Å and 1 N at 2.39 Å. Those two atoms are 2.39 Å apart."}}, {"method": "HSE06", "charge": -1, "stable_for_fermi_levels_eV": [2.0, 3.12], "net_spin_μB": 1, "structure": "One N lies on a 3-fold site of O, with 1 Si at 1.69 Å, 1 Hf at 2.13 Å and 1 Y at 2.42 Å. One Y lies on an 8-fold site of Hf, with 7 O at 2.22 to 2.41 Å and 1 N at 2.42 Å. Those two atoms are 2.42 Å apart. Its largest moments, in μB, are 0.86 on N.", "energy_eV": {"HSE06": 12060.812}, "of_which_Kumagai_Oba_correction_eV": 0.199, "nearest_atoms": ["N 0.00 0.64 -1.02", "Y 0.00 -0.64 1.02", "Si 0.00 -0.72 -2.03", "Hf 0.00 2.70 -0.45", "O 2.18 -0.64 0.62", "O -2.18 -0.64 0.62", "O 0.00 -2.84 1.40", "O 0.00 1.56 1.43", "O 1.26 -0.64 3.03", "O -1.26 -0.64 3.03", "O 0.00 -1.95 -1.00", "O 1.22 -0.70 -3.10", "O -1.23 -0.70 -3.10", "O -1.23 2.71 -2.40", "O 1.23 2.71 -2.40"], "next_state_found": {"method": "HSE06", "higher_by_eV": {"HSE06": 0.07}, "net_spin_μB": 1, "structure": "One Y lies on an 8-fold site of Hf, with 7 O at 2.20 to 2.40 Å and 1 N at 2.26 Å. One N lies on a 3-fold site of O, with 1 Si at 1.69 Å, 1 Hf at 2.21 Å and 1 Y at 2.26 Å. Those two atoms are 2.26 Å apart. Its largest moments, in μB, are 0.86 on N."}}, {"method": "HSE06", "charge": -2, "stable_for_fermi_levels_eV": [3.12, 7.24], "net_spin_μB": 0, "structure": "One N lies on a 3-fold site of O, with 1 Si at 1.63 Å, 1 Hf at 1.96 Å and 1 Y at 2.30 Å. One Y lies on an 8-fold site of Hf, with 7 O at 2.22 to 2.43 Å and 1 N at 2.30 Å. Those two atoms are 2.30 Å apart.", "energy_eV": {"HSE06": 12063.937}, "of_which_Kumagai_Oba_correction_eV": 0.673, "nearest_atoms": ["N 0.00 0.62 -0.97", "Y 0.00 -0.62 0.97", "Si 0.00 -0.65 -1.98", "Hf 0.00 2.52 -0.46", "O 0.00 1.54 1.48", "O -2.21 -0.70 0.65", "O 2.21 -0.69 0.65", "O 0.00 -2.84 1.41", "O 0.00 -1.97 -1.03", "O 1.26 -0.66 3.04", "O -1.27 -0.66 3.04", "O 1.21 -0.72 -3.10", "O -1.21 -0.72 -3.10", "O -1.24 2.71 -2.42", "O 1.24 2.71 -2.42"], "next_state_found": {"method": "HSE06", "higher_by_eV": {"HSE06": 0.18}, "net_spin_μB": 0, "structure": "One N lies on a 3-fold site of O, with 1 Si at 1.62 Å, 1 Hf at 2.03 Å and 1 Y at 2.17 Å. One Y lies on an 8-fold site of Hf, with 1 N at 2.17 Å and 7 O at 2.23 to 2.41 Å. Those two atoms are 2.17 Å apart."}}, {"method": "HSE06", "charge": -4, "stable_for_fermi_levels_eV": null, "net_spin_μB": 0, "structure": "One N lies on a 3-fold site of O, with 1 Si at 1.66 Å, 1 Hf at 1.92 Å and 1 Y at 2.35 Å. One Y lies on an 8-fold site of Hf, with 7 O at 2.21 to 2.46 Å, 1 N at 2.35 Å and 1 Si at 2.80 Å. Those two atoms are 2.35 Å apart. Of the host's other atoms, these have drawn together: Si–Si from 3.61 to 2.34 Å. Of the host's other atoms, these have drawn apart: Si–O from 1.62 to 2.71 Å.", "energy_eV": {"HSE06": 12079.132}, "of_which_Kumagai_Oba_correction_eV": 2.268}], "search": {"charges_tried": [-4, -3, -2, -1, 0, 1, 2, 3, 4, 5, 6], "r2SCAN_relaxations_in_the_small_cell": 668, "r2SCAN_relaxations_in_the_main_cell": 68, "HSE06_relaxations": 39}, "host_crystal": {"lattice": "relaxed in r²SCAN", "primitive_cell_Å": ["3.2908 3.2908 2.9857", "-3.2908 -3.2908 2.9857", "3.2908 -3.2908 -2.9857"], "atoms_Å": ["Hf 0.0000 -1.6454 0.7464", "Hf 3.2908 -1.6454 2.2393", "Si 3.2908 -1.6454 -0.7464", "Si 0.0000 -1.6454 3.7321", "O 3.2908 -2.8605 -1.8219", "O 0.0000 -0.4302 4.8076", "O 1.2151 -1.6454 2.6566", "O 2.0756 -1.6454 0.3291", "O 0.0000 -3.7210 1.1637", "O 3.2908 0.4302 1.8219", "O -1.2151 -1.6454 2.6566", "O 4.5059 -1.6454 0.3291"], "static_permittivity_in_r2SCAN_xx_yy_zz": [11.6, 11.6, 11.6], "supercells": {"small": {"atoms": 96, "nearest_image_Å": 11.1}, "main": {"atoms": 180, "nearest_image_Å": 13.7, "matrix": [[3, 1, 1], [-1, 0, 2], [-2, -3, -2]], "k_point": [0.23, -0.23, 0.25]}, "large": {"atoms": 360, "nearest_image_Å": 15.9}}}, "notes_on_the_results": {"notes_with_values_in_HSE06_unless_they_name_another_method": ["N_O–Y_Hf(+4) fits a point charge poorly, so its correction may be off by 0.2 eV, by a rough estimate.", "N_O–Y_Hf(+1) has more of the host's atoms off their sites than at -2, so its further carriers may be held by the rearranged host as much as by the defect.", "N_O–Y_Hf(+4) has a state in which atoms of the host have joined or left their sites, which isn't counted, whether the host or a guest holds the further holes. It would lie under the less positive charges for a Fermi level below 1.54 eV. The state that is given lies 0.95 eV above it.", "N_O–Y_Hf(+5) has a state in which atoms of the host have joined or left their sites, which isn't counted, whether the host or a guest holds the further holes. It would lie under the less positive charges for a Fermi level below 0.53 eV.", "N_O–Y_Hf(+6) has a state in which atoms of the host have joined or left their sites, which isn't counted, whether the host or a guest holds the further holes. It would lie under the less positive charges for a Fermi level below 0.59 eV.", "N_O(+5) has a charge correction of 3.1 eV, so its energy is less sure.", "N_O(+5) fits a point charge poorly, so its correction may be off by 0.2 eV, by a rough estimate.", "N_O(+1) has another spin within 0.1 eV, so its spin is undecided.", "As the cell gives it, N_O would also take the charge -3 within 0.3 eV of the conduction band. That isn't counted, as those electrons may be the host's own, and so may those of any level as near to that band.", "N_O(+3) has a state in which atoms of the host have joined or left their sites, which isn't counted, whether the host or a guest holds the further holes. It would lie under the less positive charges for a Fermi level below 1.42 eV.", "N_O(+4) has a state in which atoms of the host have joined or left their sites, which isn't counted, whether the host or a guest holds the further holes. It would lie under the less positive charges for a Fermi level below 1.50 eV.", "N_O(+5) has a state in which atoms of the host have joined or left their sites, which isn't counted, whether the host or a guest holds the further holes. It would lie under the less positive charges for a Fermi level below 1.27 eV. The state that is given lies 1.14 eV above it.", "As the cell gives it, Y_Hf would also take the charge -3 within 0.3 eV of the conduction band. That isn't counted, as those electrons may be the host's own, and so may those of any level as near to that band.", "Y_Hf(-3) has a state in which atoms of the host have left their sites to take the further electrons, which isn't counted. It would lie under the more positive charges for a Fermi level above 7.15 eV."]}, "run_times": ["search of many r²SCAN relaxations, four at a time, in the small cell, 13 runs (96 atoms): 1,370 to 3,334 s each on 16 vCPUs (AMD EPYC, Intel Xeon).", "r²SCAN relaxation, in the main cell, 75 runs: 65 to 570 s each on 8 vCPUs (AMD EPYC, Intel Xeon).", "HSE06 band edges, in the primitive cell (12 atoms): 20 s on 32 vCPUs (AMD EPYC).", "r²SCAN band edges, in the primitive cell, 2 runs (12 atoms): 6 to 15 s each on 32 vCPUs (AMD EPYC).", "HSE06 relaxation, in the main cell, 40 runs: 7 to 44 s each on one H100.", "r²SCAN relaxation, in the large cell, 6 runs: 5 to 13 s each on one H100.", "PBE0 relaxation, in the main cell, 6 runs: 7 to 12 s each on one H100.", "PBE0 band edges, in the primitive cell (12 atoms): 15 s on 32 vCPUs (AMD EPYC)."]}